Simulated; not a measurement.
{"formula": "Ca2LaSbO6", "space_group": "Pc", "property": "electric field gradients and quadrupole couplings", "method": {"name": "r²SCAN", "program": "dft", "known_error": "In our tests on 74 crystals, 83 quadrupole couplings of various elements lay typically 10% from the measured ones, and within 25% four times in five, though small ones can be far off."}, "notes": ["The gradients are for atoms at rest. Vzz is the tensor's principal value of largest size. A coupling is the size of eQVzz/h, for the isotope's tabulated quadrupole moment Q (Stone, IAEA, INDC(NDS)-0833, 2021). A site's number counts its element's sites in the structure's order.", "Spin–orbit coupling is left out, which can move the gradients at and beside Sb. In our tests it moved some heavy elements' by next to nothing, and Bi's in Bi₂Se₃ by over half.", "The remaining notes are on the crystal's structure and ground state.", "The gap in r²SCAN is typically 20 to 30% too narrow, by our tests."], "caution": "Some of these results are doubtful; see the notes after them.", "structure": {"cell": {"a": 5.67, "b": 5.891, "c": 9.947, "beta": 124.74}, "sites": [["Ca", "2a", 0, 0.1965, 0], ["Ca", "2a", 0.2312, 0.2475, 0.7476], ["La", "2a", 0.4639, 0.3012, 0.4945], ["Sb", "2a", 0.7293, 0.249, 0.2456], ["O", "2a", 0.0651, 0.0664, 0.2983], ["O", "2a", 0.3927, 0.4312, 0.1938], ["O", "2a", 0.4859, 0.0288, 0.6801], ["O", "2a", 0.6156, 0.2963, 0.0171], ["O", "2a", 0.8511, 0.1983, 0.4758], ["O", "2a", 0.9708, 0.4693, 0.8123]], "relaxed_in": "r²SCAN", "starting_structure": "a calculated one from the Alexandria database"}, "values": {"sites": {"Ca1": {"Vzz_1e21_V_per_m2": -2.62, "asymmetry": 0.56, "isotope": "43Ca", "quadrupole_coupling_size_MHz": 2.58, "highest_NQR_line_MHz": 0.535}, "Ca2": {"Vzz_1e21_V_per_m2": -1.05, "asymmetry": 0.93, "isotope": "43Ca", "quadrupole_coupling_size_MHz": 1.04, "highest_NQR_line_MHz": 0.202}, "La": {"Vzz_1e21_V_per_m2": -14.0, "asymmetry": 0.31, "isotope": "139La", "quadrupole_coupling_size_MHz": 69.9, "highest_NQR_line_MHz": 14.8}, "Sb": {"Vzz_1e21_V_per_m2": -2.43, "asymmetry": 0.63, "Vzz_axis": "at 14° to its shortest bond (to O)", "isotope": "121Sb", "quadrupole_coupling_size_MHz": 31.9, "highest_NQR_line_MHz": 8.97}, "O1": {"Vzz_1e21_V_per_m2": 6.74, "asymmetry": 0.26, "isotope": "17O", "quadrupole_coupling_size_MHz": 4.17, "highest_NQR_line_MHz": 1.24}, "O2": {"Vzz_1e21_V_per_m2": 6.73, "asymmetry": 0.47, "isotope": "17O", "quadrupole_coupling_size_MHz": 4.17, "highest_NQR_line_MHz": 1.2}, "O3": {"Vzz_1e21_V_per_m2": 7.02, "asymmetry": 0.31, "isotope": "17O", "quadrupole_coupling_size_MHz": 4.35, "highest_NQR_line_MHz": 1.28}, "O4": {"Vzz_1e21_V_per_m2": 7.15, "asymmetry": 0.14, "isotope": "17O", "quadrupole_coupling_size_MHz": 4.43, "highest_NQR_line_MHz": 1.32}, "O5": {"Vzz_1e21_V_per_m2": 6.97, "asymmetry": 0.12, "isotope": "17O", "quadrupole_coupling_size_MHz": 4.31, "highest_NQR_line_MHz": 1.29}, "O6": {"Vzz_1e21_V_per_m2": 6.8, "asymmetry": 0.47, "isotope": "17O", "quadrupole_coupling_size_MHz": 4.21, "highest_NQR_line_MHz": 1.21}}}, "ground_state": {"method": "r²SCAN", "program": "dft", "energy_above_hull_meV_per_atom": 0, "magnetic_order": "none"}, "notes_on_the_results": {"notes": ["By Löwdin's projections, Sb's p orbital along the axis of Vzz holds 0.60 electrons, and the two across it 0.60 each on average. These counts move charge from anions to cations, so they compare only between sites with like neighbours, and to about 0.03 electron. In our tests an imbalance of under 0.2 electron followed the gradient poorly.", "Where the asymmetry is near 1, Vzz's sign and axis say little."]}, "run_times": {"this_property": ["r²SCAN single point with electric field gradients (20 atoms, 150 k-points): 15 s on 16 vCPUs (AMD EPYC).", "r²SCAN single point (20 atoms, 150 k-points): 29 s on 16 vCPUs (AMD EPYC).", "Together these used 12 vCPU-minutes."]}}